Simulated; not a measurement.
{"formula": "Na2BaGeTe4", "space_group": "I-42m", "property": "relaxed structure and formation energy", "method": {"name": "r²SCAN+rVV10", "program": "dft"}, "notes": ["A learned potential took the relaxation's first steps, and DFT finished it. No distortion of lower symmetry was looked for, except any that an order of spins or orbitals brings, so the crystal may be unstable against one.", "The values with spin–orbit coupling rest on a further run, with no atom moved. All the others leave it out.", "The hull is built from a list of measured and predicted phases of these elements, in the same method. Most of those were relaxed by a learned potential and then loosely by DFT, which in a few left the potential's cell as it was.", "The formation energy is relative to bcc Na, bcc Ba, diamond Ge and trigonal Te.", "Our list of phases has no other structure of this formula, so none was compared."], "caution": "Some of these results are doubtful; see the notes after them.", "structure": {"cell": {"a": 7.841, "c": 8.383}, "sites": [["Na", "4c", 0, 0.5, 0], ["Ba", "2a", 0, 0, 0], ["Ge", "2b", 0, 0, 0.5], ["Te", "8i", 0.1958, 0.1958, 0.3272]], "relaxed_in": "r²SCAN+rVV10", "before_relaxation": {"source": "a calculated one, made by putting other elements into a structure from the Materials Project or the Crystallography Open Database and relaxing it with the learned potential PET-OMat", "space_group": "I-42m", "cell": {"a": 7.938, "c": 8.501}, "sites": [["Na", "4c", 0, 0.5, 0], ["Ba", "2a", 0, 0, 0], ["Ge", "2b", 0, 0, 0.5], ["Te", "8i", 0.1952, 0.1952, 0.3259]]}}, "values": {"formation_energy_eV_per_atom": -1.005, "energy_above_hull_meV_per_atom": 10, "cohesive_energy_eV_per_atom": 3.33, "band_gap_eV": 0.32, "gap_is_direct": true, "least_direct_gap_eV": 0.32, "density_g_per_cm3": 4.94, "volume_Å3_per_atom": 32.21, "magnetic_order": "none", "formation_energy_with_spin_orbit_eV_per_atom": -1.001, "band_gap_with_spin_orbit_eV": 0.37, "least_direct_gap_with_spin_orbit_eV": 0.37, "dimensions_of_bonding": 3, "is_polar": false, "nearest_neighbours_Å": {"Ge–Te": 2.61, "Na–Te": 3.19, "Ba–Te": 3.5}, "neighbours": {"Na": "4 Te at 3.19 Å [NaTe₄, with angles of 83, 122 and 126°]", "Ba": "8 Te (4 at 3.50 and 4 at 3.67 Å) [BaTe₈ triangular dodecahedron]", "Ge": "4 Te at 2.61 Å [GeTe₄ tetrahedron]", "Te": "1 Ge at 2.61 Å, 2 Na at 3.19 Å and 2 Ba at 3.50 and 3.67 Å"}, "shortest_distances_of_other_pairs_Å": {"Na–Ba": 3.92, "Na–Ge": 3.92}, "lowest_mixture_of_other_formulas": [{"formula": "Na4Ge2Te5", "space_group": "P-1", "share_of_atoms": 0.688, "formation_energy_eV_per_atom": -0.702, "structure_is_from": "the Materials Project"}, {"formula": "BaTe2", "space_group": "I4/mcm", "share_of_atoms": 0.188, "formation_energy_eV_per_atom": -1.433, "structure_is_from": "the Materials Project"}, {"formula": "BaTe", "space_group": "Fm-3m", "share_of_atoms": 0.125, "formation_energy_eV_per_atom": -2.114, "structure_is_from": "the Materials Project"}], "energy_above_that_mixture_meV_per_atom": 10}, "notes_on_the_results": {"notes": ["With a gap as narrow as this crystal's, r²SCAN+rVV10 can put the wrong valley lowest, as it does in Ge.", "Through its 4 Te, Na shares edges with 2 Ba and 2 Ge, and corners with 4 Na (Na–Te–Na 121°) and 4 Ba. Through its 8 Te, Ba shares edges with 4 Na and 2 Ge, and corners with 8 Na, 8 Ba and 4 Ge. Through its 4 Te, Ge shares edges with 4 Na and 2 Ba, and corners with 4 Ba.", "No moments survive from a start with parallel spins.", "The band gap is direct, at the zone-boundary point k = (0, 0, 1). Here k is in the reciprocal axes of the conventional cell.", "Spin–orbit coupling changes the gap by at most a third, and on average narrows the direct gaps by under a third of the least one, so the bands are taken not to be inverted by it.", "In r²SCAN+rVV10, a gap as narrow as this crystal's is often half the real one, or less."], "on_the_method": {"known_error": "On compounds with a large volume per atom in our tests, it missed measured formation enthalpies by 0.06 eV per atom and volumes by 1.7% on average. Its competing phases and elements may have used any of our builds. Put on one zero, their energies agreed within 0.13 meV per atom in nine of ten, but about one magnetic run in fifty ended in another state."}}, "run_times": {"relaxation_and_ground_state": ["r²SCAN+rVV10 single point, 5 runs (8 atoms): from 9 s (75 k-points) to 20 s (32 k-points, spin-polarised) on 4 vCPUs, summing to 76 s.", "r²SCAN+rVV10 relaxation (8 atoms, 72 k-points, 6 steps): 23 s on 4 vCPUs (Intel Xeon 6975P-C).", "r²SCAN+rVV10 single point with band energies, 2 runs (8 atoms, 5×5×5 k-mesh): 7 s (bands at 3 k-points) and 29 s (bands at 59 k-points) on 4 vCPUs.", "r²SCAN+rVV10+SOC single point with band energies, 2 runs (8 atoms, 75 k-points): 26 s (bands at 8 k-points) and 92 s (with a search for the band edges over many further k-points) on 4 vCPUs (Intel Xeon).", "Together these used 17 vCPU-minutes."]}}